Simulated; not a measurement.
{"formula": "TbPO4", "space_group": "I4_1/amd", "property": "the elastic constants, and the bulk, shear and Young's moduli", "method": {"name": "small strains, starting from the crystal as relaxed in LDA", "program": "our DFT code", "run_in": "LDA", "as_run": ["Our DFT code strained the relaxed crystal, in LDA."], "in_general": "The cell is strained slightly along each independent direction, its atoms are relaxed, and the elastic constants are read from the stresses, in the ground state's own method and magnetic order. The moduli are Hill's means for a dense polycrystal at 0 K. They say how a perfect crystal gives at first, and nothing of when it yields or breaks. Our DFT code, VASP or ABINIT gives the forces and stresses, and our own scripts fit the constants to them. Outside our DFT code they also relax the atoms, and they correct VASP's stress for its cutoff.", "caveats": ["Our PAW files hold the 4f electrons of Tb in the core, as those of a trivalent ion, so its 4f moments and levels are left out unless a method treats that shell by name."]}, "notes": ["Our DFT code strained the relaxed crystal, in LDA."], "caution": "Some of these results are doubtful; see the notes after them.", "values": {"bulk_modulus_in_GPa": 168, "shear_modulus_in_GPa": 67, "Young's_modulus_in_GPa": 177}, "structure": {"origin_choice": 2, "cell": {"a": 6.837, "c": 5.98}, "sites": [["Tb", "4a", 0, 0.75, 0.125], ["P", "4b", 0, 0.25, 0.375], ["O", "16h", 0, 0.0742, 0.2147]], "relaxed_in": "LDA", "starting_structure": "a measured one from the Crystallography Open Database"}, "notes_on_the_results": {"notes": ["Elastic constants in GPa (atoms relaxed under strains of about 1%, x along a and y in the plane of a and b): C₁₁ = 317, C₁₂ = 38.6, C₁₃ = 109, C₃₃ = 394, C₄₄ = 74.9, C₆₆ = 16.7.", "A polycrystal, by Hill's mean: bulk modulus 168 GPa, shear modulus 66.7 GPa, Young's modulus 177 GPa, Poisson's ratio 0.32. The crystal is so anisotropic that the mean is only a rough guide, since Reuss's and Voigt's bounds put the shear modulus between 48.7 and 84.7 GPa."]}, "run_times": {"this_calculation": ["Our DFT code, LDA relaxation in a fixed cell for the elastic constants, 4 runs (12 atoms, 5×5×5 k-mesh): from 9 s (4 steps) to 22 s (7 steps) on 4 vCPUs (AMD EPYC), summing to 61 s."]}}